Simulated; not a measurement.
{"formula": "LiTlNiF6", "space_group": "P4_2nm", "property": "relaxed structure and formation energy", "method": {"name": "r²SCAN+U (U = 2.4 eV on Ni)", "program": "our DFT code", "known_error": "On oxides and halides with a U in our tests, it missed measured formation enthalpies by 0.03 eV per atom and volumes by 1% on average. Its competing phases and elements may have used any of our builds. Put on one zero, their energies agreed within 0.13 meV per atom in nine of ten, but about one magnetic run in fifty ended in another state."}, "notes": ["A learned potential took the relaxation's first steps, and DFT finished it. No distortion of lower symmetry was looked for, except any that an order of spins or orbitals brings, so the crystal may be unstable against one.", "The values with spin–orbit coupling rest on a further run, with no atom moved and the spins started along c. All the others leave it out. In our tests on six compounds, our DFT code and VASP differed by 0.01 eV per atom on average in the coupling's effect on the formation energy.", "The hull is built from a list of measured and predicted phases of these elements, in the same method. Most of those were relaxed by a learned potential and then loosely by DFT, which in a few left the potential's cell as it was.", "The energies of the metals with a U, and of O₂, F₂ and Cl₂, each have a shift that is fitted to measured formation enthalpies.", "In our tests on fluorides of Cr and Co, the method favoured the metal's higher valence by about 0.2 eV per metal atom, which bears on the energy above the hull.", "A label such as F1 counts that element's sites, in the structure's order.", "The formation energy is relative to bcc Li, hcp Tl, Ni's fitted energy and F₂'s fitted energy.", "Our list of phases has no other structure of this formula, so none was compared.", "Its gap is called direct or indirect in the zone of the magnetic cell, which is twice as large as the crystal's primitive cell and folds its bands.", "In our tests on five chlorides and bromides, the gap in r²SCAN with a U was up to 1.5 eV too narrow. We have tested no fluoride, whose gap may be several eV too narrow.", "r²SCAN+U can choose the wrong magnetic order, or give one to a crystal that really has none."], "structure": {"cell": {"a": 4.814, "c": 9.574}, "sites": [["Li", "2a", 0, 0, 0], ["Tl", "2a", 0, 0, 0.3331], ["Ni", "2a", 0, 0, 0.6673], ["F", "4c", 0.1826, 0.1826, 0.8319], ["F", "4c", 0.1991, 0.1991, 0.5119], ["F", "4c", 0.2053, 0.2053, 0.1594]], "relaxed_in": "r²SCAN+U (U = 2.4 eV on Ni)", "before_relaxation": {"source": "a calculated one from the Alexandria database", "space_group": "P4_2nm", "cell": {"a": 4.881, "c": 9.73}, "sites": [["Li", "2a", 0, 0, 0], ["Tl", "2a", 0, 0, 0.3335], ["Ni", "2a", 0, 0, 0.6675], ["F", "4c", 0.1827, 0.1827, 0.8311], ["F", "4c", 0.1978, 0.1978, 0.5119], ["F", "4c", 0.2057, 0.2057, 0.1605]]}}, "values": {"formation_energy_eV_per_atom": -2.371, "energy_above_hull_meV_per_atom": 27, "band_gap_eV": 2.91, "gap_is_direct": true, "least_direct_gap_eV": 2.91, "density_g_per_cm3": 5.75, "volume_Å3_per_atom": 12.32, "magnetic_order": "antiferromagnetic", "kind_of_order_is_decided_in_this_method": true, "net_moment_μB_per_formula_unit": 0.0, "formation_energy_with_spin_orbit_eV_per_atom": -2.356, "band_gap_with_spin_orbit_eV": 2.89, "dimensions_of_bonding": 3, "is_polar": true, "nearest_neighbours_Å": {"Ni–F": 2.01, "Li–F": 2.03, "Tl–F": 2.16}, "neighbours": {"Li": "6 F (2 at 2.03, 2 at 2.05 and 2 at 2.07 Å) [LiF₆ octahedron, angles 75 to 100°]", "Tl": "6 F (2 at 2.16, 2 at 2.17 and 2 at 2.18 Å) [TlF₆ octahedron, angles 77 to 102°]", "Ni": "6 F at 2.01 Å [NiF₆ octahedron, angles 77 to 99°]", "F1": "1 Ni at 2.01 Å, 1 Li at 2.03 Å and 1 Tl at 2.16 Å", "F2": "1 Ni at 2.01 Å, 1 Li at 2.05 Å and 1 Tl at 2.18 Å", "F3": "1 Ni at 2.01 Å, 1 Li at 2.07 Å and 1 Tl at 2.17 Å"}, "shortest_distances_of_other_pairs_Å": {"Li–Ni": 3.18, "Li–Tl": 3.19, "Tl–Ni": 3.2}, "lowest_mixture_of_other_formulas": [{"formula": "LiTlF4", "space_group": "I4_1/a", "share_of_atoms": 0.667, "formation_energy_eV_per_atom": -2.443, "structure_is_from": "OQMD"}, {"formula": "NiF2", "space_group": "P4_2/mnm", "share_of_atoms": 0.333, "formation_energy_eV_per_atom": -2.309, "structure_is_from": "the Materials Project"}], "energy_above_that_mixture_meV_per_atom": 27}, "notes_on_the_results": {"notes": ["Through its 6 F, Li shares edges with 1 Tl and 1 Ni, and corners with 4 Tl and 4 Ni. Through its 6 F, Tl shares edges with 1 Li and 1 Ni, and corners with 4 Li and 4 Ni. Through its 6 F, Ni shares edges with 1 Li and 1 Tl, and corners with 4 Li and 4 Tl.", "The relaxed crystal is itself among the listed phases, one from Alexandria.", "Occupations of the d shells' natural orbitals, out of 1 for each spin, with U = 2.4 eV on Ni: Ni, majority 1.00 × 4, 0.99 and minority 1.00 × 3, 0.10 × 2."]}, "run_times": {"relaxation_and_ground_state": ["The learned potential PET-OMat, first guess at the structure, which DFT may not use (18 atoms): 6 s on 4 vCPUs (Intel Xeon).", "Our DFT code, r²SCAN+U single point, 15 runs: from 7 s (18 atoms, 32 k-points, spin-polarised, light settings) to 3.2 min (36 atoms, 96 k-points, spin-polarised) on 4 vCPUs, summing to 11 min.", "Our DFT code, r²SCAN+U relaxation (18 atoms, 75 k-points, spin-polarised, 6 steps): 39 s on 4 vCPUs (Intel Xeon 6975P-C).", "Our DFT code, r²SCAN+U single point with band energies (36 atoms, 96 k-points, bands at 75 k-points, spin-polarised): 6 s on one H100 GPU.", "Our DFT code, r²SCAN+U single point with band energies, 2 runs (36 atoms, spin-polarised): 92 s (96 k-points, bands at 20 k-points) and 1.7 min (12 k-points, bands at 14 k-points) on 4 vCPUs.", "Our DFT code, r²SCAN+U+SOC single point with band energies (36 atoms, 12 k-points, bands at 14 k-points): 3.3 min on 4 vCPUs (Intel Xeon Platinum 8375C).", "Together these used 74 vCPU-minutes and 6 s of an H100."]}}